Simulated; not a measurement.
{"formula": "NbMnFeSi", "space_group": "F-43m", "property": "effective masses", "method": {"name": "r²SCAN without spin–orbit coupling or phonons, as the bare bands' conductivity masses, averaged over each edge's carriers at 300 K", "program": "The DFT code and BoltzTraP2 26.3.1", "known_error": "We have no test on the edges of a gap that may lie between d levels, whose masses depend strongly on the functional."}, "notes": ["The distance to the next band is the least at one k-point, among the states within 0.1 eV of the edge.", "The remaining notes are on the crystal's structure and ground state.", "r²SCAN puts the magnetic metals Cr, Fe and Co too low in energy beside many of their compounds, so one that has been made can seem unstable, most of all where that element is among its competing phases.", "In an intermetallic compound, boride, carbide or silicide of a transition metal, the gap in r²SCAN can be too wide as well as too narrow."], "caution": "Some of these results are doubtful; see the notes after them.", "structure": {"cell": {"a": 5.8}, "sites": [["Nb", "4a", 0, 0, 0], ["Mn", "4c", 0.25, 0.25, 0.25], ["Fe", "4d", 0.75, 0.75, 0.75], ["Si", "4b", 0.5, 0.5, 0.5]], "relaxed_in": "r²SCAN", "starting_structure": "a calculated one from the Open Quantum Materials Database"}, "values": {"electron_mass_mₑ": 0.3, "electron_density_of_states_mass_mₑ": 0.63, "effective_density_of_conduction_states_at_300_K_per_cm3": 1.2e+19, "conduction_bottom_at": "X", "distance_to_the_next_conduction_band_eV": 0.7, "hole_mass_mₑ": 0.89, "hole_density_of_states_mass_mₑ": 1.8, "effective_density_of_valence_states_at_300_K_per_cm3": 6.1e+19, "valence_top_at": "Γ", "distance_to_the_next_valence_band_eV": 0.0}, "ground_state": {"method": "r²SCAN", "program": "dft", "energy_above_hull_meV_per_atom": 191, "magnetic_order": "none"}, "notes_on_the_results": {"notes": ["Three bands meet at the valence top, to within 5 meV.", "The gap of these bands, 0.19 eV, is well under HSE06's with spin–orbit coupling, 0.91, but HSE06 can overstate the gaps of such compounds, so either may be the nearer."]}, "run_times": {"this_property": ["r²SCAN single point with band energies, 6 runs (4 atoms, 432 k-points): from 6 s (bands at 45 k-points) to 11 s (bands at 320 k-points) on 4 vCPUs (AMD EPYC), summing to 47 s.", "BoltzTraP2, band interpolation and Boltzmann transport (4 atoms, 4 bands, 319 irreducible k-points): 35 s on 4 vCPUs (AMD EPYC).", "Together these used 5.5 vCPU-minutes."]}}